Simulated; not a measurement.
{"formula": "NaLa6OsI12", "space_group": "R-3", "property": "effective masses", "method": {"name": "r²SCAN+rVV10 without spin–orbit coupling or phonons, as the bare bands' conductivity masses, averaged over each edge's carriers at 300 K", "program": "The DFT code and BoltzTraP2 26.3.1"}, "notes": ["A carrier's mass is the harmonic mean over directions.", "The distance to the next band is the least at one k-point, among the states within 0.1 eV of the edge.", "Spin–orbit coupling on its heavy atoms can change the masses markedly.", "The moments are held in their order, which a real crystal may have lost at 300 K. Another order, even of nearly the same energy, can halve or double a heavy mass.", "Values are capped at 50 mₑ. A heavier mass is only rough, and the interpolation's noise can make it far too light.", "The remaining notes are on the crystal's structure and ground state.", "With spin–orbit coupling a gap in r²SCAN+rVV10 is usually too narrow, so it needn't be nearer the real one than the gap without.", "r²SCAN+rVV10 can choose the wrong magnetic order, or give one to a crystal that really has none."], "caution": "Some of these results are doubtful; see the notes after them.", "values": {"electron_mass_mₑ": 33, "electron_masses_by_direction_mₑ": {"in the ab plane": 25, "along c": "over 50"}, "electron_density_of_states_mass_mₑ": 15, "effective_density_of_conduction_states_at_300_K_per_cm3": 1.5e+21, "distance_to_the_next_conduction_band_of_its_spin_eV": 0.0, "hole_mass_mₑ": "over 50", "hole_masses_by_direction_mₑ": {"in the ab plane": "over 50", "along c": "over 50"}, "hole_density_of_states_mass_mₑ": 11, "effective_density_of_valence_states_at_300_K_per_cm3": 9.8e+20, "distance_to_the_next_valence_band_of_its_spin_eV": 0.0}, "structure": {"cell": {"a": 16.133, "c": 11}, "sites": [["Na", "3a", 0, 0, 0], ["La", "18f", 0.0455, 0.1621, 0.3481], ["Os", "3b", 0, 0, 0.5], ["I", "18f", 0.0196, 0.5883, 0.1653], ["I", "18f", 0.0515, 0.1829, 0.8368]], "relaxed_in": "r²SCAN+rVV10", "starting_structure": "a measured one from the Crystallography Open Database"}, "ground_state": {"method": "r²SCAN+rVV10", "program": "dft", "energy_above_hull_meV_per_atom": 0, "magnetic_order": "antiferromagnetic"}, "notes_on_the_results": {"notes": ["Electrons: 25.3 mₑ in the ab plane and 93 along c, with a harmonic mean of 33.3. Their density-of-states mass, with all bands and valleys, is 15.5 mₑ. At the edge's own wavevector, the next band of its spin lies 0.02 eV higher. Among the states within 0.1 eV of the edge, that vertical distance falls to zero.", "Holes: 66 mₑ in the ab plane and 53 along c, with a harmonic mean of 61. Their density-of-states mass, with all bands and valleys, is 11.5 mₑ. At the edge's own wavevector, the next band of its spin lies 0.04 eV lower. Among the states within 0.1 eV of the edge, that vertical distance falls to zero.", "The magnetic cell is twice as large as the crystal's primitive cell. That folds the bands, so the next band can be the same one, brought from another wavevector.", "The interpolation failed our checks on a uniform k-mesh of 32 points, so these masses are from one of 108, with any finer points near the band edges.", "The remaining notes are on the crystal's structure and ground state.", "The ground state's band edges weren't searched for again with spin–orbit coupling, so its gap with that may be too wide.", "Where a spin is spread over several atoms, as here, the gap in r²SCAN+rVV10 was typically about half of HSE06's in our tests."], "on_the_method": {"known_error": "We have no test on magnets or on bands as narrow as its electrons' and holes', whose masses depend strongly on the functional, and whose real carriers often hop as small polarons."}}, "run_times": {"this_property": ["r²SCAN+rVV10 single point with band energies, 12 runs (40 atoms, 32 k-points, spin-polarised): from 55 s (bands at 8 k-points) to 12 min (bands at 160 k-points) on 16 vCPUs (AMD EPYC), summing to 99 min.", "BoltzTraP2, band interpolation and Boltzmann transport, 2 runs (40 atoms, 14 bands): 3 s (42 irreducible k-points) and 3 s (141 irreducible k-points) on 4 vCPUs (Intel Xeon).", "Together these used 26 vCPU-hours."]}}